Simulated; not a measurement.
{"reaction": "BMe2(NH2) → BMe2 + NH2", "what": "Loss of NH2 from aminodimethylborane as a radical, in the gas", "ligands": {"Me": "methyl", "NH2": "amido"}, "about": "Each species is calculated as one uncharged molecule in vacuum, in its lowest form found, whatever its form in a real solid, liquid or vapour. Molecules are chosen to fill series, and some have never been made.", "series": ["Loss of NH2 from MMe2(NH2) as a radical, in the gas", "Loss of X from BMe2X as a radical, in the gas", "Loss of NH2 from B(NH2)Z2 as a radical, in the gas", "Loss of NH2 from B(NH2)ₙMe₃₋ₙ as a radical, in the gas"], "method": {"program": "The DFT code, in Gaussian basis sets, with all electrons and scalar relativity (X2C).", "structures": "Shapes, conformers and spins were searched with the learned potential OrbMol-v2. The lowest few of each spin were then relaxed in PBE0-D3(BJ), which also gave the harmonic vibrations. That used x2c-TZVPPall on C and H, and the energies' basis on other atoms.", "energies": "Single points on those structures, each with a search for lower electronic states, in x2c-TZVPPall (quadruple zeta from K on) with added diffuse functions, and with no counterpoise correction. Open shells are unrestricted, and so is a singlet where that lowers it. Each species has the spin that is lowest in ωB97M-V, which is the main method. ωB97M(2) is a double hybrid.", "CCSD(T)": "On restricted Hartree–Fock orbitals, in x2c-TZVPPall, plus MP2's change on going to x2c-QZVPPall with added diffuse functions. Hf to Hg instead have cc-pwCVTZ-PP and cc-pwCVQZ-PP, with core potentials. The valence is correlated, with any shells just under it, and the rest is frozen. It isn't extrapolated to a complete basis.", "thermal_terms": "An ideal gas at 1 bar, of rigid rotors with PBE0-D3(BJ)'s unscaled harmonic vibrations. The entropy of modes under about 100 cm⁻¹ is damped by Grimme's formula. Only one conformer counts, so entropies and free energies of floppy molecules are rough. All the methods share these terms, and the spin–orbit shift.", "charges_and_bond_orders": "Intrinsic charges and spin populations come from the DFT code's own form of intrinsic atomic orbitals, and bond orders are Wiberg–Mayer indices in similar orbitals.", "spin_orbit_coupling": "Only degenerate radicals' first-order lowering is counted, from their PBE0 orbitals, or for a free atom from the DFT code's built-in PBE atom."}, "check_against_measurements": "This reaction counts as unchecked, as the check had too few cases like it. On 36 measured main-group bond enthalpies (nearly all to H, halogens or alkyls, and none of them to Ga or In), ωB97M-V is off by a mean of 10 kJ/mol (3.1%), and passes the marks that were set beforehand.", "check_of_the_search": "Of 139 random reactions that were searched again, with 2.5 times the effort and other random starts, 0 of 263 species and 2 of 32 saddles came out over 4 kJ/mol lower. The largest fall in a barrier was 41 kJ/mol (13%). The reaction enthalpies moved by a mean of 0.1 kJ/mol (0.04%). That leaves out 1 whose repeat hadn't ended.", "products_less_reactants": {"enthalpy_at_298_K_kJ_per_mol": {"ωB97M-V": 575.2, "PBE0-D3(BJ)": 555.4, "r²SCAN-D4": 538.1, "ωB97M(2)": 576.0, "CCSD(T)": 566.7}, "agreement": "The 5 values agree on its sign. They span 38 kJ/mol, or 7% of ωB97M-V's.", "its_parts_kJ_per_mol": {"ωB97M-V electronic energy": 599.8, "spin–orbit shift": 0.0, "PBE0-D3(BJ) zero-point energy": -31.8, "heating to 298 K": 7.2}, "PBE0-D3(BJ)_entropy_at_298_K_J_per_mol_K": 179, "ωB97M-V_Gibbs_energy_at_1_bar_kJ_per_mol": {"298 K": 522, "500 K": 485, "700 K": 448}, "D3(BJ)_dispersion's_part_of_PBE0's_value_kJ_per_mol": 4.8}, "the_broken_bond_in_PBE0-D3(BJ)": {"ligand": "NH2", "distances_Å": {"B–N": 1.399}, "bond_order": 1.38, "relaxed_force_constant_N_per_m": 637, "ligand's_intrinsic_charge_e": -0.05, "ligand's_Bader_charge_e": -0.73, "electronic_energy_to_part_the_unrelaxed_fragments_kJ_per_mol": 593, "their_relaxation_afterwards_kJ_per_mol": {"the rest": -7, "the ligand": -7}}, "ceilings_on_the_rate": {"method": "A rough ceiling, as no path was searched: the equilibrium constant, times the rate at which the two products would rejoin if every collision of hard spheres 5 Å across did so, and at most kT/h. A barrier to rejoining, a change of spin or the need to line up makes the real rate lower, perhaps by powers of ten. It's the forward rate alone, in the high-pressure limit, so a small molecule at a reactor's pressure can be far slower, and a surface far faster. The rates aren't checked against measurements, and an error of 10 kJ/mol changes one 8-fold at 300 °C. The methods share their entropies, whose error can be tenfold too, and isn't in the spread.", "200 °C": {"log10_of_the_rate_per_s": {"ωB97M-V": -44.0, "PBE0-D3(BJ)": -41.8, "r²SCAN-D4": -39.9, "ωB97M(2)": -44.1, "CCSD(T)": -43.1}, "spread_across_methods_in_powers_of_ten": 4.2, "in_ωB97M-V": {"set_by": "the products' parting", "ΔH_kJ_per_mol": 576, "log10_of_the_prefactor_of_exp(−ΔH/RT)_per_s": 19.6}}, "300 °C": {"log10_of_the_rate_per_s": {"ωB97M-V": -33.0, "PBE0-D3(BJ)": -31.2, "r²SCAN-D4": -29.6, "ωB97M(2)": -33.0, "CCSD(T)": -32.2}, "spread_across_methods_in_powers_of_ten": 3.5, "in_ωB97M-V": {"set_by": "the products' parting", "ΔH_kJ_per_mol": 576, "log10_of_the_prefactor_of_exp(−ΔH/RT)_per_s": 19.5}}, "400 °C": {"log10_of_the_rate_per_s": {"ωB97M-V": -25.2, "PBE0-D3(BJ)": -23.6, "r²SCAN-D4": -22.3, "ωB97M(2)": -25.2, "CCSD(T)": -24.5}, "spread_across_methods_in_powers_of_ten": 2.9, "in_ωB97M-V": {"set_by": "the products' parting", "ΔH_kJ_per_mol": 576, "log10_of_the_prefactor_of_exp(−ΔH/RT)_per_s": 19.5}}}, "species": [{"species": "BMe2(NH2)", "name": "aminodimethylborane", "formula": "C2H8BN", "spin": "singlet", "starts_relaxed": {"by the learned potential": 24, "by DFT, until clearly higher": 1}, "in_PBE0-D3(BJ)": {"bonds_to_the_centre": [{"ligand": "Me", "count": 2, "distances_Å": {"B–C": 1.577}, "bond_order": 1.0, "relaxed_force_constant_N_per_m": 364, "ligand's_intrinsic_charge_e": -0.16}, {"ligand": "NH2", "count": 1, "distances_Å": {"B–N": 1.399}, "bond_order": 1.38, "relaxed_force_constant_N_per_m": 637, "ligand's_intrinsic_charge_e": -0.05}], "angles_degrees": {"C–B–C": [121], "C–B–N": [120]}, "centre's_charge_e": {"intrinsic": 0.37, "Bader": 2.08}, "dipole_moment_D": 1.19, "highest_filled_level_eV": -8.09, "orbital_gap_eV": 7.84, "zero_point_energy_kJ_per_mol": 275.5, "entropy_at_298_K_J_per_mol_K": 307, "strongest_harmonic_infrared_bands_[cm⁻¹,km/mol]": [[553, 159], [1350, 119], [1372, 152], [1639, 137], [3112, 68]], "atoms_Å": "B 0.000 0.000 0.000; C 0.583 -1.411 -0.394; H 1.460 -1.649 0.217; H -0.146 -2.200 -0.185; H 0.875 -1.498 -1.443; C -0.467 0.298 1.476; H -0.856 1.308 1.628; H 0.360 0.151 2.178; H -1.245 -0.408 1.784; N -0.104 1.000 -0.973; H -0.469 1.917 -0.781; H 0.179 0.869 -1.928"}}, {"species": "BMe2", "name": "dimethylboron", "formula": "C2H6B", "spin": "doublet", "⟨S²⟩_in_ωB97M-V": 0.751, "starts_relaxed": {"by the learned potential": 16, "by DFT, until clearly higher": 1}, "in_PBE0-D3(BJ)": {"bonds_to_the_centre": [{"ligand": "Me", "count": 2, "distances_Å": {"B–C": 1.544}, "bond_order": 1.09, "relaxed_force_constant_N_per_m": 382, "ligand's_intrinsic_charge_e": -0.12}], "angles_degrees": {"C–B–C": [129]}, "centre's_charge_e": {"intrinsic": 0.25, "Bader": 1.37}, "centre's_intrinsic_spin_population": 0.91, "dipole_moment_D": 1.06, "highest_filled_level_eV": -4.94, "orbital_gap_eV": 4.09, "zero_point_energy_kJ_per_mol": 193.3, "entropy_at_298_K_J_per_mol_K": 291, "strongest_harmonic_infrared_bands_[cm⁻¹,km/mol]": [[1009, 20], [1174, 29], [1328, 125], [1450, 16], [3056, 39]], "atoms_Å": "B 0.000 0.000 0.000; C -0.591 -1.391 -0.316; H -1.678 -1.278 -0.183; H -0.285 -2.186 0.365; H -0.435 -1.714 -1.353; C 0.295 1.178 -0.953; H -0.325 1.179 -1.859; H 1.333 1.023 -1.287; H 0.269 2.165 -0.491"}}, {"species": "NH2", "name": "aminyl radical", "formula": "H2N", "smiles": "[NH2]", "spin": "doublet", "⟨S²⟩_in_ωB97M-V": 0.753}], "run_times": ["search over shapes, conformers and spins, with the learned potential OrbMol-v2, 3 runs (3 to 12 atoms): 13 to 27 s each on 4 vCPUs (AMD EPYC).", "PBE0-D3(BJ) relaxations and vibrations, in the DFT code, 3 runs (3 to 12 atoms): 11 to 64 s each on 4 vCPUs (AMD EPYC).", "single points in four functionals, with PBE0's charges and bond orders, in the DFT code, 3 runs (3 to 12 atoms): 13 to 62 s each on 4 vCPUs (AMD EPYC).", "CCSD(T) in a triple-zeta basis, and MP2 in a quadruple-zeta one, in the DFT code, 2 runs (9 to 12 atoms): 28 to 32 s each on 8 vCPUs (AMD EPYC).", "CCSD(T) in a triple-zeta basis, and MP2 in a quadruple-zeta one, in the DFT code (3 atoms): 6 s on 4 vCPUs (AMD EPYC).", "PBE0-D3(BJ) single points of the two unrelaxed fragments, in the DFT code (9 atoms): 3 s on 4 vCPUs (AMD EPYC)."]}